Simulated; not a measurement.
{"formula": "In4Sb3P", "space_group": "Pmm2", "property": "Bader charges", "method": {"name": "r²SCAN+rVV10, with Bader's analysis of the density", "program": "our DFT code", "known_error": "In our tests on over 100 crystals, our DFT code's and VASP's mean charges of an element differed by 0.01 e in the median, and by about 0.3 e at most, in perchlorates, where our DFT code's match a calculation with all the electrons."}, "notes": ["Sites are numbered by element in the order of the structure's list, and are given only where an element's atoms differ by 0.05 e or more.", "A Bader charge is not an oxidation state: in a salt it's usually smaller, and in an alloy it also counts how the atoms share the space.", "Our own script averages the atoms' charges, and gives any maximum of the density on a bond between two like atoms of a non-metal or metalloid to those atoms.", "Electrons between the atoms, as in an electride, count as an atom's unless the density has a maximum there.", "The values leave out spin–orbit coupling."], "caution": "The crystal's structure or ground state is in some doubt; see the notes after the results.", "structure": {"cell": {"a": 4.493, "b": 9.01, "c": 6.352}, "sites": [["In", "1a", 0, 0, 0], ["In", "1b", 0, 0.5, 0.047], ["In", "2h", 0.5, 0.2686, 0.4993], ["Sb", "1c", 0.5, 0, 0.264], ["Sb", "2g", 0, 0.261, 0.7627], ["P", "1d", 0.5, 0.5, 0.2613]], "relaxed_in": "r²SCAN+rVV10", "starting_structure": "a calculated one, made by putting other elements into a structure from the Materials Project or the Crystallography Open Database and relaxing it with the learned potential PET-OMat"}, "values": {"mean_charges_e": {"In": 0.64, "Sb": -0.54, "P": -0.92}, "charges_of_unlike_sites_e": {"In1": 0.51, "In2": 0.75, "In3": 0.64}, "mean_basin_volumes_Å3": {"In": 25.9, "Sb": 40.6, "P": 31.6}}, "ground_state": {"method": "r²SCAN+rVV10", "program": "our DFT code", "energy_above_hull_meV_per_atom": 25, "magnetic_order": "none"}, "notes_on_the_results": {"notes": ["The remaining notes are on the crystal's structure and ground state.", "The ground state's bands, in r²SCAN+rVV10, touch or overlap only slightly, and that functional can close a real gap."]}, "run_times": {"this_property": ["Our DFT code, r²SCAN+rVV10 single point with Bader charges (8 atoms, 360 k-points): 18 s on 16 vCPUs (Intel Xeon)."]}}